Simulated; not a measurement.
{"formula": "CsBe2(HPO4)(PO4)", "space_group": "P-1", "property": "orbital make-up of the electronic states", "method": {"name": "r²SCAN, with Löwdin's projections of the states", "program": "our DFT code", "known_error": "In our tests on 61 crystals, our DFT code and VASP agreed within 0.05 eV on a centre and 1 point on a share nine times in ten, but another choice of orbitals often changes a share by 10 to 60% of itself, and typically moves a centre by 0.1 eV, or by 0.3 for an early metal's d and 0.7 for a metal's p."}, "notes": ["Our DFT code projects the states on free atoms' orbitals, made orthogonal by Löwdin's method, and our own script averages over energy, so counts and shares are approximate.", "A shell's centre is the mean energy of the middle 80% of its filled states, over all its element's atoms, and its marks are the means around their 10% and 90% points. Its count includes its share of the bonds, so a formally empty shell has one too.", "What a shell has below the lowest energy that is counted, as in the 2s bands of N, O and F, is left out, so its count can be short.", "Energies are from the valence-band top, and states are counted down to −12 eV, or −17 for Cs 5p. A shell may have gaps between its marks, so its centre is a mean and needn't be a level. Weight in a distant band can pull a mark far out, and the centre too.", "The shares of the highest filled and the lowest empty state are means over any states that are degenerate with them. Those within 0.3 eV can differ, since a flatter band nearby can outweigh that state.", "The empty d shell of Cs isn't projected on, so the other atoms' shares take in part of that weight.", "These states are calculated without spin–orbit coupling, which would split Cs 5p.", "The remaining notes are on the crystal's structure and ground state.", "The gap in r²SCAN is typically 20 to 30% too narrow, by our tests."], "caution": "Some of these results are doubtful; see the notes after them.", "values": {"filled_shells": {"Cs 5p": {"electrons_per_atom": 5.9, "centre_eV": -5.64, "lower_mark_eV": -6.1, "upper_mark_eV": -4.2}, "H 1s": {"electrons_per_atom": 0.4, "centre_eV": -7.71, "lower_mark_eV": -9.5, "upper_mark_eV": -4.1}, "P 3p": {"electrons_per_atom": 1.1, "centre_eV": -5.42, "lower_mark_eV": -7.3, "upper_mark_eV": -2.5}, "O 2p": {"electrons_per_atom": 5.0, "centre_eV": -3.02, "lower_mark_eV": -7.0, "upper_mark_eV": -0.6}}, "shares_within_0.3_eV_of_the_valence_band_top_percent": {"O 2p": 98, "the rest": 2}, "shares_within_0.3_eV_of_the_conduction_band_bottom_percent": {"H 1s": 4, "O 2p": 3, "the rest": 93}, "shares_of_the_highest_filled_state_percent": {"O 2p": 98, "the rest": 2}, "shares_of_the_lowest_empty_state_percent": {"H 1s": 3, "O 2p": 1, "the rest": 95}}, "structure": {"cell": {"a": 4.896, "b": 10.746, "c": 13.047, "alpha": 92.51, "beta": 92.49, "gamma": 91}, "sites": [["Cs", "2i", 0.2337, 0.2445, 0.3292], ["Cs", "2i", 0.2455, 0.7778, 0.1548], ["Be", "2i", 0.1659, 0.4317, 0.0429], ["Be", "2i", 0.2203, 0.9533, 0.8718], ["Be", "2i", 0.2877, 0.3314, 0.6644], ["Be", "2i", 0.316, 0.9351, 0.4626], ["H", "2i", 0.2303, 0.5034, 0.5493], ["H", "2i", 0.3311, 0.7251, 0.845], ["P", "2i", 0.1869, 0.0563, 0.6628], ["P", "2i", 0.2216, 0.6692, 0.457], ["P", "2i", 0.2778, 0.1534, 0.0425], ["P", "2i", 0.326, 0.5209, 0.84], ["O", "2i", 0.0809, 0.3651, 0.568], ["O", "2i", 0.091, 0.0957, 0.1187], ["O", "2i", 0.1106, 0.9733, 0.373], ["O", "2i", 0.1521, 0.517, 0.937], ["O", "2i", 0.1965, 0.288, 0.0218], ["O", "2i", 0.2301, 0.1922, 0.6986], ["O", "2i", 0.2257, 0.4226, 0.7619], ["O", "2i", 0.2591, 0.8014, 0.5029], ["O", "2i", 0.2731, 0.9718, 0.7485], ["O", "2i", 0.2746, 0.0814, 0.939], ["O", "2i", 0.2741, 0.652, 0.7955], ["O", "2i", 0.3112, 0.5884, 0.5501], ["O", "2i", 0.3628, 0.0324, 0.5664], ["O", "2i", 0.3748, 0.4927, 0.1277], ["O", "2i", 0.3972, 0.645, 0.3657], ["O", "2i", 0.4254, 0.8417, 0.9095]], "relaxed_in": "r²SCAN", "starting_structure": "a calculated one from the Materials Project"}, "ground_state": {"method": "r²SCAN", "program": "our DFT code", "energy_above_hull_meV_per_atom": 0, "magnetic_order": "none"}, "notes_on_the_results": {"notes": ["The highest energy at which Cs 5p holds most of the states is −5.61 eV, with no empty range between that and the next filled states.", "The rest of the states lies in shells that aren't named, such as most elements' outer s, or in no orbital, as between the atoms. At the conduction-band bottom it is so large that the named shells are a poor description. Most metals' empty p shells aren't projected on, so their neighbours' counts and shares take in part of that weight."]}, "run_times": {"this_property": ["Our DFT code, r²SCAN single point with density of states (56 atoms, 45 k-points, 360-point k-mesh for the density of states): 4.5 min on 16 vCPUs (AMD EPYC)."]}}